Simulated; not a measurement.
{"molecule": "ZrH(iPr)3", "what": "How hydridotriisopropylzirconium ionises, takes up an electron and breaks into ions, in the gas", "formula": "C9H22Zr", "ligands": {"iPr": "isopropyl"}, "about": "Each species is calculated as one molecule in vacuum, in its lowest form found. Molecules are chosen to fill series, and some have never been made.", "note": "ZrH(iPr)3 has 1 further Zr–C contact at a bonding distance (2.63 Å) and 3 further Zr–H contacts at a bonding distance (2.28, 2.32, 2.35 Å).", "series": ["The ions of MH(iPr)3, in the gas", "The ions of ZrHX3, in the gas", "Ions by the loss of H from MH(iPr)3, in the gas", "Ions by the loss of H from ZrHX3, in the gas", "Ions by the loss of iPr from MH(iPr)3, in the gas", "Ions by the loss of X from ZrHX3, in the gas"], "method": {"program": "PySCF 2.15.1, with density fitting. Our own code converges most of its orbitals, by direct minimisation, moves the atoms, and does some of its sums in a faster order.", "structures": "Relaxed in ωB97X-D3(BJ) and def2-TZVP (def2-SVP on C and H past 12 atoms), with core potentials beyond Kr, and with diffuse s and p functions for an anion. Differences of its forces gave the harmonic vibrations. Hirshfeld's charges and spins rest on spherical, spin-restricted Hartree–Fock atoms in their ground configurations, with fractional fillings.", "search": "A neutral's shapes, conformers and spins were searched with the learned potential OrbMol-v2, and then with DFT. Each ion was relaxed in its likely spins, first in def2-SVP, from the neutral's structure, from forms that the potential proposed and, with up to 8 atoms, from stretched and bent ones. It's the lowest form that any start reached, even if its bonds changed. Other isomers weren't searched for, and may lie lower. For ZrH(iPr)3⁻, a low form with other bonds that the search had passed over was then tried in ωB97M-V. Whatever its spin, such a further form is given only if, with the shared terms, it's over 0.05 eV below the first in ωB97M-V, and below it in another functional too.", "energies": "Differences of single points on those structures, with all electrons and scalar relativity (X2C), in x2c-TZVPPall with diffuse s, p and d functions (on H, x2c-TZVPall with a diffuse s). Each electronic state is the lowest found in ωB97X-D3(BJ), and the other methods start from it. Open shells are unrestricted, and so is a singlet where that was found to lower it. The main method is ωB97M-V, whose VV10 term is added after convergence, and B2GP-PLYP is a double hybrid. Each species has the spin that is lowest in ωB97M-V, unless all three other functionals put another lower. PBE0, and r²SCAN more so, tend to spread a hole or an extra electron too widely, which makes such ions too stable. An anion counts only if it holds its electron, in ωB97M-V and at its own structure, since the energy of one that doesn't depends on the basis.", "shared_terms": "Every method's value includes the same spin–orbit shift, from two-component X2C with Boettger's screening, in a split-valence basis, with 30% exact and 70% non-collinear Slater exchange, whose spin part is scaled where a transition metal's spin would otherwise change. In tests that scaling itself lowered a state by up to 0.14 eV (2% of an ionisation energy), and which states had it isn't recorded. The shift can also miss much of a degenerate level's lowering, which matters most in small radicals of heavy metals. Adiabatic values and thresholds are for 0 K, with the same unscaled zero-point energies. Vertical ones have none. An affinity is positive where the anion lies below the neutral.", "neutrals_whose_search_was_refined_in_PBE0-D3(BJ)_in_dft": ["ZrH(iPr)3", "Zr(iPr)3", "iPr"]}, "checks_against_measurements": ["On 24 measured vertical ionisation energies of transition metals' compounds (d⁰ and d¹⁰ halides and oxides, metallocenes and two carbonyls), ωB97M-V is off by a mean of 0.22 eV (2.3%), which passes the limit of 5% that was set beforehand, as do its trends. It had no case like this one, so this counts as unchecked.", "On 23 measured adiabatic ionisation energies of transition metals' compounds (small oxides, carbonyls, Cp compounds and three monofluorides), ωB97M-V is off by a mean of 0.22 eV (2.9%), which passes the limit of 5% that was set beforehand, as do its trends. It had no case like this one, so this counts as unchecked.", "On 36 measured adiabatic electron affinities of transition metals' compounds (mostly oxides and carbonyls, with only two halides), ωB97M-V is off by a mean of 0.20 eV (9.8%), which passes the limit of 12% that was set beforehand, as do its trends. It had no case like this one, so this counts as unchecked.", "On 14 measured vertical detachment energies (two thirds of them of metal halides' closed-shell anions), ωB97M-V is off by a mean of 0.13 eV (2.7%), but that is too few to judge. It gave no value for 1 more. Its mean signed error is -2.0%, and its largest is 0.22 eV. Its differences between related molecules are 17% off, and 5 of the 5 that are clearly not zero have the right sign. The other methods' mean errors are PBE0-D3(BJ) 11.1% on 14, r²SCAN-D4 15.0% on 14, B2GP-PLYP-D3(BJ) 5.4% on 14, CCSD(T) 1.2% on 14.", "On 16 measured thresholds of dissociative ionisation (of halomethanes, three hydrides and three carbonyls), ωB97M-V is off by a mean of 0.25 eV (2.1%), which passes the limit of 3% that was set beforehand, as do its trends. It had no case like this one, so this counts as unchecked.", "Vertical affinities and the other thresholds have no check of their own."], "check_of_the_search": "120 of these molecules, of up to 25 atoms, were drawn at random and calculated again from other starts, with twice the search. Of 63 main-group ones, 59 kept their ionisation energies and adiabatic affinity within 0.05 eV (about 0.5% of an ionisation energy), and in 1 a value changed by over 0.2 eV or only one search found the ion. Of 57 with a transition metal, 54 kept their ionisation energies and adiabatic affinity within 0.05 eV (about 0.5% of an ionisation energy), and in none a value changed by over 0.2 eV or only one search found the ion.", "check_in_a_second_code": "Psi4 1.11 repeated ωB97M-V's single points for 56 small molecules drawn at random, from its own first guess and with no search for the electronic state. Of 99 adiabatic ionisation energies and affinities, 88 agree within 0.02 eV (about 0.2% of an ionisation energy, or 1% of an affinity), and 9 differ by over 0.1 eV. In 8 of those Psi4's total energies are the higher, as they would be if it stopped in a higher state. The median difference is 0.3 meV. ", "doubts": ["Some of these results are doubtful; see the notes after them."], "ionisation": {"vertical_ionisation_energy": {"eV": {"ωB97M-V": 7.81, "PBE0-D3(BJ)": 7.52, "r²SCAN-D4": 7.3, "B2GP-PLYP-D3(BJ)": 7.77}, "agreement": "They agree on its sign, and span 0.51 eV (7% of ωB97M-V's).", "of_which_eV": {"spin–orbit": 0.0}}, "adiabatic_ionisation_energy": {"the_ion_is": "rearranged", "eV": {"ωB97M-V": 6.91, "PBE0-D3(BJ)": 6.76, "r²SCAN-D4": 6.65, "B2GP-PLYP-D3(BJ)": 6.9}, "agreement": "They agree on its sign, and span 0.26 eV (4% of ωB97M-V's).", "of_which_eV": {"zero-point": 0.01, "spin–orbit": 0.0}}, "the_ion's_relaxation_from_the_neutral's_structure_in_ωB97M-V_eV": -0.91, "the_orbital_that_is_emptied_in_ωB97M-V": {"percent_on": {"C 2p": 61, "H 1s": 16, "Zr 4d": 14, "Zr 5s": 5}, "rms_radius_Å": 2.0, "without_that_electron_it_is_a": "doublet"}, "notes": ["ZrH(iPr)3⁺ has 2 new Zr–H contacts at a bonding distance (2.30, 2.31 Å).", "A spectrum is unlikely to show the adiabatic value, since that form is so unlike the neutral, and a barrier may lie between them.", "In the search's def2-SVP, the lowest form with the neutral's bonds is a doublet 0.4 eV higher, which may not be a minimum."]}, "attachment": {"adiabatic_electron_affinity": {"eV": {"ωB97M-V": 0.27, "PBE0-D3(BJ)": 0.17, "r²SCAN-D4": 0.16, "B2GP-PLYP-D3(BJ)": 0.09}, "agreement": "They agree on its sign, and span 0.18 eV (67% of ωB97M-V's).", "of_which_eV": {"zero-point": 0.14, "spin–orbit": 0.0}}, "anion's_vertical_detachment_energy": {"eV": {"ωB97M-V": 0.53, "PBE0-D3(BJ)": 0.48, "r²SCAN-D4": 0.45, "B2GP-PLYP-D3(BJ)": 0.37}, "agreement": "They agree on its sign, and span 0.16 eV (30% of ωB97M-V's).", "of_which_eV": {"spin–orbit": 0.0}}, "the_extra_electron's_orbital_in_the_relaxed_anion_in_ωB97M-V": {"percent_on": {"Zr 4d": 87, "H 1s": 6, "beyond the free atoms' filled and partly filled shells": 4}, "rms_radius_Å": 1.7, "without_that_electron_it_is_a": "singlet"}, "notes": ["At the neutral's structure, ZrH(iPr)3⁻ isn't bound in these calculations, so no vertical affinity is given."]}, "breaking": {"a_threshold_is": "The least energy that an electron has to bring, for two parts at rest in their lowest forms. An ion can appear later than that, since no barrier or rate of breaking is calculated, and attachment happens only at the molecule's resonances, which aren't calculated either. A negative threshold means that the step gives out energy. To break a bond into neutrals or an ion pair, an electron usually has to excite the molecule first, which can take several eV more than the energy given. Only the breaks that are listed were calculated, and another, such as one within a ligand or the loss of H2 or HX, may need less.", "breaks": [{"parts": [{"species": "Zr(iPr)3", "name": "triisopropylzirconium", "spins": {"Zr(iPr)3": "doublet", "Zr(iPr)3⁺": "singlet", "Zr(iPr)3⁻": "singlet"}, "in_ωB97M-V_eV": {"adiabatic ionisation energy": 4.77, "adiabatic electron affinity, to Zr(iPr)3⁻ (rearranged)": 0.36}, "notes": ["Zr(iPr)3 has 1 further Zr–C contact at a bonding distance (2.59 Å) and 2 further Zr–H contacts at a bonding distance (2.16, 2.26 Å).", "Zr(iPr)3⁻ has 2 stretched or broken Zr–H bonds (2.90 Å).", "In the search's def2-SVP, the lowest form with the neutral's bonds is a triplet 0.2 eV higher, which may not be a minimum."]}, {"species": "H", "name": "hydrogen atom", "spins": {"H": "doublet", "H⁺": "singlet", "H⁻": "singlet"}, "in_ωB97M-V_eV": {"adiabatic ionisation energy": 13.45, "adiabatic electron affinity": 0.76}}], "thresholds": [{"bond dissociation energy at 0 K": "ZrH(iPr)3 → Zr(iPr)3 + H", "eV": {"ωB97M-V": 3.3, "PBE0-D3(BJ)": 3.13, "r²SCAN-D4": 3.17, "B2GP-PLYP-D3(BJ)": 3.25}, "agreement": "They agree on its sign, and span 0.17 eV (5% of ωB97M-V's).", "of_which_eV": {"zero-point": -0.22, "spin–orbit": 0.0}}, {"dissociative ionisation": "e⁻ + ZrH(iPr)3 → Zr(iPr)3⁺ + H + 2 e⁻", "eV": {"ωB97M-V": 8.08, "PBE0-D3(BJ)": 7.86, "r²SCAN-D4": 7.91, "B2GP-PLYP-D3(BJ)": 7.95}, "agreement": "They agree on its sign, and span 0.22 eV (3% of ωB97M-V's).", "of_which_eV": {"zero-point": -0.15, "spin–orbit": 0.0}, "dissociation_energy_of_ZrH(iPr)3⁺_into_these_in_ωB97M-V_eV": 1.17}, {"dissociative ionisation": "e⁻ + ZrH(iPr)3 → Zr(iPr)3 + H⁺ + 2 e⁻", "eV": {"ωB97M-V": 16.76, "PBE0-D3(BJ)": 16.77, "r²SCAN-D4": 16.78, "B2GP-PLYP-D3(BJ)": 16.83}, "agreement": "They agree on its sign, and span 0.07 eV (0% of ωB97M-V's).", "of_which_eV": {"zero-point": -0.22, "spin–orbit": 0.0}, "dissociation_energy_of_ZrH(iPr)3⁺_into_these_in_ωB97M-V_eV": 9.85}, {"dissociative attachment": "e⁻ + ZrH(iPr)3 → Zr(iPr)3⁻ (rearranged) + H", "eV": {"ωB97M-V": 2.95, "PBE0-D3(BJ)": 2.83, "r²SCAN-D4": 2.83, "B2GP-PLYP-D3(BJ)": 2.75}, "agreement": "They agree on its sign, and span 0.20 eV (7% of ωB97M-V's).", "of_which_eV": {"zero-point": -0.29, "spin–orbit": 0.0}, "dissociation_energy_of_ZrH(iPr)3⁻_into_these_in_ωB97M-V_eV": 3.21}, {"dissociative attachment": "e⁻ + ZrH(iPr)3 → Zr(iPr)3 + H⁻", "eV": {"ωB97M-V": 2.54, "PBE0-D3(BJ)": 2.55, "r²SCAN-D4": 2.49, "B2GP-PLYP-D3(BJ)": 2.74}, "agreement": "They agree on its sign, and span 0.25 eV (10% of ωB97M-V's).", "of_which_eV": {"zero-point": -0.22, "spin–orbit": 0.0}, "dissociation_energy_of_ZrH(iPr)3⁻_into_these_in_ωB97M-V_eV": 2.81}, {"ion pair": "e⁻ + ZrH(iPr)3 → Zr(iPr)3⁺ + H⁻ + e⁻", "eV": {"ωB97M-V": 7.31, "PBE0-D3(BJ)": 7.27, "r²SCAN-D4": 7.23, "B2GP-PLYP-D3(BJ)": 7.44}, "agreement": "They agree on its sign, and span 0.21 eV (3% of ωB97M-V's).", "of_which_eV": {"zero-point": -0.15, "spin–orbit": 0.0}}]}, {"parts": [{"species": "ZrH(iPr)2", "name": "hydridodiisopropylzirconium", "spins": {"ZrH(iPr)2": "doublet", "ZrH(iPr)2⁺": "singlet", "ZrH(iPr)2⁻": "singlet"}, "in_ωB97M-V_eV": {"adiabatic ionisation energy, to ZrH(iPr)2⁺ (rearranged)": 5.2, "adiabatic electron affinity, to ZrH(iPr)2⁻ (rearranged)": 0.29}, "notes": ["ZrH(iPr)2 has 2 further Zr–H contacts at a bonding distance (2.24, 2.33 Å) and 1 further Zr–C contact at a bonding distance (2.61 Å).", "ZrH(iPr)2⁺ has 1 new Zr–H contact at a bonding distance (2.17 Å).", "In the search's def2-SVP, the lowest form with the neutral's bonds is a triplet 2.2 eV higher, which may not be a minimum.", "ZrH(iPr)2⁻ has 2 new Zr–H contacts at a bonding distance (2.35 Å)."]}, {"species": "iPr", "name": "isopropyl radical", "spins": {"iPr": "doublet", "iPr⁺": "singlet", "iPr⁻": "singlet"}, "in_ωB97M-V_eV": {"adiabatic ionisation energy": 7.24, "adiabatic electron affinity": -0.29}}], "thresholds": [{"bond dissociation energy at 0 K": "ZrH(iPr)3 → ZrH(iPr)2 + iPr", "eV": {"ωB97M-V": 2.75, "PBE0-D3(BJ)": 2.65, "r²SCAN-D4": 2.52, "B2GP-PLYP-D3(BJ)": 2.82}, "agreement": "They agree on its sign, and span 0.30 eV (11% of ωB97M-V's).", "of_which_eV": {"zero-point": -0.15, "spin–orbit": 0.0}}, {"dissociative ionisation": "e⁻ + ZrH(iPr)3 → ZrH(iPr)2⁺ (rearranged) + iPr + 2 e⁻", "eV": {"ωB97M-V": 7.95, "PBE0-D3(BJ)": 7.8, "r²SCAN-D4": 7.7, "B2GP-PLYP-D3(BJ)": 7.97}, "agreement": "They agree on its sign, and span 0.27 eV (3% of ωB97M-V's).", "of_which_eV": {"zero-point": -0.14, "spin–orbit": 0.0}, "dissociation_energy_of_ZrH(iPr)3⁺_into_these_in_ωB97M-V_eV": 1.04}, {"dissociative ionisation": "e⁻ + ZrH(iPr)3 → ZrH(iPr)2 + iPr⁺ + 2 e⁻", "eV": {"ωB97M-V": 9.99, "PBE0-D3(BJ)": 10.03, "r²SCAN-D4": 9.94, "B2GP-PLYP-D3(BJ)": 10.15}, "agreement": "They agree on its sign, and span 0.21 eV (2% of ωB97M-V's).", "of_which_eV": {"zero-point": -0.14, "spin–orbit": 0.0}, "dissociation_energy_of_ZrH(iPr)3⁺_into_these_in_ωB97M-V_eV": 3.08}, {"dissociative attachment": "e⁻ + ZrH(iPr)3 → ZrH(iPr)2⁻ (rearranged) + iPr", "eV": {"ωB97M-V": 2.46, "PBE0-D3(BJ)": 2.4, "r²SCAN-D4": 2.27, "B2GP-PLYP-D3(BJ)": 2.43}, "agreement": "They agree on its sign, and span 0.19 eV (8% of ωB97M-V's).", "of_which_eV": {"zero-point": -0.23, "spin–orbit": 0.0}, "dissociation_energy_of_ZrH(iPr)3⁻_into_these_in_ωB97M-V_eV": 2.73}, {"dissociative attachment": "e⁻ + ZrH(iPr)3 → ZrH(iPr)2 + iPr⁻", "eV": {"ωB97M-V": 3.04, "PBE0-D3(BJ)": 3.06, "r²SCAN-D4": 2.94, "B2GP-PLYP-D3(BJ)": 3.16}, "agreement": "They agree on its sign, and span 0.22 eV (7% of ωB97M-V's).", "of_which_eV": {"zero-point": -0.2, "spin–orbit": 0.0}, "dissociation_energy_of_ZrH(iPr)3⁻_into_these_in_ωB97M-V_eV": 3.31}, {"ion pair": "e⁻ + ZrH(iPr)3 → ZrH(iPr)2⁺ (rearranged) + iPr⁻ + e⁻", "eV": {"ωB97M-V": 8.24, "PBE0-D3(BJ)": 8.2, "r²SCAN-D4": 8.12, "B2GP-PLYP-D3(BJ)": 8.31}, "agreement": "They agree on its sign, and span 0.19 eV (2% of ωB97M-V's).", "of_which_eV": {"zero-point": -0.19, "spin–orbit": 0.0}}]}], "notes": ["In ωB97M-V the lowest dissociative ionisation here is e⁻ + ZrH(iPr)3 → ZrH(iPr)2⁺ (rearranged) + iPr + 2 e⁻, at 7.95 eV. Another is lower in B2GP-PLYP-D3(BJ).", "Of the thresholds given, the lowest whose ion keeps its own bonds is e⁻ + ZrH(iPr)3 → Zr(iPr)3⁺ + H + 2 e⁻, at 8.08 eV.", "In ωB97M-V the lowest dissociative attachment here is e⁻ + ZrH(iPr)3 → ZrH(iPr)2⁻ (rearranged) + iPr, at 2.46 eV. It's the lowest in the other methods too.", "Of the thresholds given, the lowest whose ion keeps its own bonds is e⁻ + ZrH(iPr)3 → Zr(iPr)3 + H⁻, at 2.54 eV."]}, "structures": [{"species": "ZrH(iPr)3", "spin": "singlet", "in_ωB97X-D3(BJ)": {"parts": [{"part": "Zr", "count": 1, "Hirshfeld_charge_e": 0.49}, {"part": "H", "count": 1, "distances_Å": {"Zr–H": 1.892}, "Hirshfeld_charge_e": -0.21}, {"part": "iPr", "count": 1, "distances_Å": {"Zr–C": 2.214}, "Hirshfeld_charge_e": -0.1}, {"part": "iPr", "count": 1, "distances_Å": {"Zr–C": 2.197}, "Hirshfeld_charge_e": -0.07}, {"part": "iPr", "count": 1, "distances_Å": {"Zr–C": 2.199}, "Hirshfeld_charge_e": -0.11}], "angles_degrees": {"C–Zr–C": [108, 112, 114], "C–Zr–H": [93, 112, 115]}, "zero_point_energy_eV": 7.711, "atoms_Å": "Zr 0.000 0.000 0.000; H 1.250 0.484 -1.336; C -1.188 2.282 -0.551; C -1.165 1.679 0.851; C -0.319 2.488 1.835; H -0.348 1.901 -1.209; H -2.119 2.060 -1.094; H -1.022 3.372 -0.577; H -2.179 1.494 1.236; H -0.272 2.005 2.825; H 0.724 2.603 1.483; H -0.707 3.514 1.983; C -1.461 -1.074 -1.926; C -1.210 -1.741 -0.578; C -0.150 -2.839 -0.673; H -2.408 -0.513 -1.946; H -1.446 -1.769 -2.784; H -0.647 -0.342 -2.202; H -2.134 -2.071 -0.085; H -0.022 -3.370 0.283; H -0.382 -3.591 -1.450; H 0.846 -2.430 -0.949; C 2.774 -1.456 1.244; C 1.581 -0.530 1.433; C 0.511 -1.055 2.405; H 3.320 -1.649 2.187; H 2.462 -2.438 0.849; H 3.489 -1.028 0.525; H 1.928 0.462 1.784; H -0.526 -0.686 2.185; H 0.668 -0.757 3.455; H 0.440 -2.154 2.368"}}, {"species": "ZrH(iPr)3⁺", "spin": "doublet", "⟨S²⟩_in_ωB97M-V": 0.75, "starts_relaxed": {"by the learned potential": 32, "by DFT": 3}, "in_ωB97X-D3(BJ)": {"parts": [{"part": "Zr", "count": 1, "Hirshfeld_charge_e": 0.49, "Hirshfeld_spin": 0.11}, {"part": "H", "count": 1, "distances_Å": {"Zr–H": 1.847}, "Hirshfeld_charge_e": -0.18, "Hirshfeld_spin": 0.0}, {"part": "iPr", "count": 1, "distances_Å": {"Zr–C": 2.458}, "Hirshfeld_charge_e": 0.41, "Hirshfeld_spin": 0.82}, {"part": "iPr", "count": 2, "distances_Å": {"Zr–C": 2.168}, "Hirshfeld_charge_e": 0.14, "Hirshfeld_spin": 0.04}], "angles_degrees": {"C–Zr–C": [92, 116, 125], "C–Zr–H": [86, 110, 119]}, "zero_point_energy_eV": 7.719, "atoms_Å": "Zr 0.000 0.000 0.000; H -1.256 -1.336 0.223; C 2.267 -0.633 -1.432; C 1.471 -1.770 -0.865; C 1.078 -2.945 -1.684; H 2.225 -0.614 -2.529; H 1.986 0.396 -1.086; H 3.321 -0.707 -1.109; H 1.525 -1.921 0.230; H 0.786 -2.655 -2.705; H 1.939 -3.637 -1.780; H 0.261 -3.509 -1.211; C 1.154 1.913 1.437; C 1.364 0.423 1.631; C 0.323 -0.173 2.553; H 0.216 2.140 0.853; H 1.970 2.397 0.882; H 0.984 2.460 2.380; H 2.396 0.113 1.822; H 0.075 0.458 3.422; H -0.699 -0.298 2.059; H 0.575 -1.186 2.896; C -0.768 0.368 -2.520; C -0.683 1.443 -1.453; C -1.936 1.598 -0.615; H -1.748 0.306 -3.020; H -0.656 -0.678 -2.101; H 0.013 0.477 -3.285; H -0.217 2.381 -1.770; H -2.009 0.852 0.249; H -2.011 2.587 -0.141; H -2.873 1.380 -1.149"}}, {"species": "ZrH(iPr)3⁻", "spin": "doublet", "⟨S²⟩_in_ωB97M-V": 0.75, "starts_relaxed": {"by the learned potential": 32, "by DFT": 3}, "in_ωB97X-D3(BJ)": {"parts": [{"part": "Zr", "count": 1, "Hirshfeld_charge_e": 0.31, "Hirshfeld_spin": 0.75}, {"part": "H", "count": 1, "distances_Å": {"Zr–H": 1.981}, "Hirshfeld_charge_e": -0.27, "Hirshfeld_spin": 0.02}, {"part": "iPr", "count": 2, "distances_Å": {"Zr–C": 2.283}, "Hirshfeld_charge_e": -0.35, "Hirshfeld_spin": 0.08}, {"part": "iPr", "count": 1, "distances_Å": {"Zr–C": 2.297}, "Hirshfeld_charge_e": -0.35, "Hirshfeld_spin": 0.08}], "angles_degrees": {"C–Zr–C": [97, 112, 118], "C–Zr–H": [108, 110, 112]}, "zero_point_energy_eV": 7.574, "atoms_Å": "Zr 0.000 0.000 0.000; H -1.387 -0.597 1.282; C 2.185 -0.742 1.532; C 1.842 -1.339 0.161; C 3.028 -1.345 -0.797; H 2.875 0.115 1.436; H 1.284 -0.360 2.073; H 2.649 -1.454 2.247; H 1.484 -2.381 0.298; H 3.393 -0.320 -0.994; H 3.906 -1.928 -0.433; H 2.741 -1.770 -1.776; C 1.564 2.132 -0.643; C 0.494 2.196 0.457; C -0.555 3.280 0.200; H 1.422 1.281 -1.363; H 2.585 2.013 -0.244; H 1.568 3.026 -1.299; H 0.980 2.388 1.433; H -1.327 3.287 0.991; H -1.087 3.113 -0.755; H -0.132 4.309 0.147; C -0.998 -2.000 -2.130; C -0.545 -0.542 -2.146; C -1.714 0.444 -2.099; H -1.732 -2.255 -2.930; H -1.492 -2.260 -1.171; H -0.139 -2.685 -2.236; H 0.100 -0.339 -3.018; H -2.642 0.066 -2.578; H -2.049 0.678 -1.052; H -1.464 1.409 -2.569"}}], "notes_on_the_results": {"doubts": ["The methods disagree on the form of ZrH(iPr)3⁻: another is lower in r²SCAN-D4, by up to 0.10 eV.", "The triplet of ZrH(iPr)2⁻ lies too close to its singlet to be sure of its spin."]}, "run_times": ["ωB97X-D3(BJ) relaxations of a neutral species, with its vibrations, and its single points in four functionals and with spin–orbit coupling, and its ions at that structure, its Hartree–Fock orbitals and its dipole in small fields, in PySCF, 2 runs (31 to 32 atoms): 2,062 to 2,954 s each on 16 vCPUs (AMD EPYC).", "search over the ions' shapes, conformers and spins, with the learned potential OrbMol-v2, 4 runs (10 to 32 atoms): 55 to 454 s each on 4 vCPUs (AMD EPYC, Intel Xeon).", "ωB97X-D3(BJ) relaxations of a cation, with its vibrations, and its single points in four functionals and with spin–orbit coupling, in PySCF, 2 runs (31 to 32 atoms): 1,551 to 2,108 s each on 16 vCPUs (AMD EPYC, Intel Xeon).", "ωB97X-D3(BJ) relaxations of an anion, with its vibrations, and its single points in four functionals and with spin–orbit coupling, in PySCF, 2 runs (31 to 32 atoms): 3,314 to 4,808 s each on 16 vCPUs (AMD EPYC).", "ωB97X-D3(BJ) relaxations of an anion, with its vibrations, and its single points in four functionals and with spin–orbit coupling, in PySCF, 2 runs (22 to 32 atoms): 1,596 to 3,225 s each on 8 vCPUs (AMD EPYC, Intel Xeon).", "ωB97X-D3(BJ) relaxations of a neutral species, with its vibrations, and its single points in four functionals and with spin–orbit coupling, and its ions at that structure, its Hartree–Fock orbitals and its dipole in small fields, in PySCF, 2 runs (1 to 10 atoms): 6 to 272 s each on 4 vCPUs (AMD EPYC).", "ωB97X-D3(BJ) relaxations of a cation, with its vibrations, and its single points in four functionals and with spin–orbit coupling, in PySCF, 2 runs (1 to 10 atoms): 4 to 163 s each on 4 vCPUs (AMD EPYC).", "ωB97X-D3(BJ) relaxations of an anion, with its vibrations, and its single points in four functionals and with spin–orbit coupling, in PySCF, 2 runs (1 to 10 atoms): 4 to 250 s each on 4 vCPUs (AMD EPYC).", "search over shapes, conformers and spins, with the learned potential OrbMol-v2 (22 atoms): 107 s on 4 vCPUs (AMD EPYC).", "ωB97X-D3(BJ) relaxations of a neutral species, with its vibrations, and its single points in four functionals and with spin–orbit coupling, and its ions at that structure, its Hartree–Fock orbitals and its dipole in small fields, in PySCF (22 atoms): 1,941 s on 8 vCPUs (AMD EPYC).", "ωB97X-D3(BJ) relaxations of a cation, with its vibrations, and its single points in four functionals and with spin–orbit coupling, in PySCF (22 atoms): 846 s on 8 vCPUs (AMD EPYC)."]}